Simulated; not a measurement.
{"formula": "Y2ZnCrO6", "space_group": "P-1", "property": "Bader charges", "method": {"name": "r²SCAN+U (U = 1 eV on Cr), with Bader's analysis of the density", "program": "our DFT code", "known_error": "In our tests on over 100 crystals, our DFT code's and VASP's mean charges of an element differed by 0.01 e in the median, and by about 0.3 e at most, in perchlorates, where our DFT code's match a calculation with all the electrons."}, "notes": ["A Bader charge is not an oxidation state: in a salt it's usually smaller, and in an alloy it also counts how the atoms share the space.", "Our own script averages the atoms' charges, and gives any maximum of the density on a bond between two like atoms of a non-metal or metalloid to those atoms.", "The remaining notes are on the crystal's structure and ground state.", "r²SCAN+U can choose the wrong magnetic order, or give one to a crystal that really has none.", "With a U, an order of the d orbitals can distort a crystal far more than it really does."], "structure": {"cell": {"a": 5.354, "b": 5.363, "c": 5.389, "alpha": 90.97, "beta": 119.02, "gamma": 118.95}, "sites": [["Y", "2i", 0.498, 0.2461, 0.7239], ["Zn", "1a", 0, 0, 0], ["Cr", "1g", 0, 0.5, 0.5], ["O", "2i", 0.1272, 0.8141, 0.3229], ["O", "2i", 0.137, 0.3285, 0.3266], ["O", "2i", 0.4632, 0.7378, 0.8458]], "relaxed_in": "r²SCAN+U (U = 1 eV on Cr)", "starting_structure": "a guess, made by putting other elements into a known structure and scaling its cell"}, "values": {"mean_charges_e": {"Y": 2.24, "Zn": 1.38, "Cr": 2.07, "O": -1.32}, "mean_basin_volumes_Å3": {"Y": 12.6, "Zn": 8.2, "Cr": 6.6, "O": 12.0}}, "ground_state": {"method": "r²SCAN+U", "program": "our DFT code", "energy_above_hull_meV_per_atom": 85, "magnetic_order": "ferromagnetic", "kind_of_order_is_decided_in_this_method": false}, "notes_on_the_results": {"notes": ["The remaining notes are on the crystal's structure and ground state.", "The crystal's relaxation began in space group R-3 with 10 atoms in the primitive cell, and didn't keep that symmetry.", "In our tests on oxides of tetravalent or pentavalent Cr, so narrow a gap in r²SCAN with a U was typically a quarter of HSE06's. So it may be several times too narrow, though the only one that we could set against measurement was too wide."]}, "run_times": {"this_property": ["Our DFT code, r²SCAN+U single point with Bader charges (20 atoms, 256 k-points, spin-polarised): 79 s on 16 vCPUs (AMD EPYC)."]}}